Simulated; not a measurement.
{"formula": "Ag2MnAuCl8", "space_group": "P-1", "property": "refractive index and optical absorption", "method": {"name": "r²SCAN+U by independent particles, moved to HSE06's gap, without excitons, local fields, phonons or spin–orbit coupling", "program": "dft", "known_error": "We have no test on magnets, and in our tests on 54 other crystals with direct gaps over 1.2 eV, it missed the refractive index measured below the gap by 3% on average."}, "notes": ["HSE06 can hold up moments and open a false gap in a compound that is really a metal, as many with one d electron or a mixed valence are.", "The onsets share the error of HSE06's gap. In our tests on 44 magnetic insulators of 3d metals, HSE06 missed the measured gap, mostly an edge of absorption, by 0.7 eV on average, and was usually too wide.", "Coordinates of k are in the reciprocal axes of the conventional cell.", "The remaining notes are on the crystal's structure and ground state.", "In our tests on five chlorides and bromides, the gap in r²SCAN with a U was up to 1.5 eV too narrow.", "r²SCAN+U can choose the wrong magnetic order, or give one to a crystal that really has none."], "caution": "Some of these results are doubtful; see the notes after them.", "structure": {"cell": {"a": 5.926, "b": 6.044, "c": 8.146, "alpha": 84.17, "beta": 83.59, "gamma": 84.32}, "sites": [["Ag", "2i", 0.4756, 0.5329, 0.7546], ["Mn", "1a", 0, 0, 0], ["Au", "1b", 0, 0, 0.5], ["Cl", "2i", 0.1922, 0.1658, 0.2615], ["Cl", "2i", 0.2516, 0.1574, 0.7995], ["Cl", "2i", 0.2468, 0.6778, 0.0199], ["Cl", "2i", 0.2623, 0.6846, 0.4902]], "relaxed_in": "r²SCAN+U (U = 1.7 eV on Mn)", "starting_structure": "a calculated one from the Alexandria database"}, "values": {"refractive_index_at_long_wavelengths": 2.52, "electronic_permittivity": 6.35, "refractive_index_at_589_nm": 2.75, "refractive_index_at_589_nm_by_polarisation": {"at 41° from c": 1.75, "at 39° from a": 3.06, "at 32° from b": 3.23}, "birefringence_at_long_wavelengths": 0.886, "birefringence_at_589_nm": 1.483, "abbe_number": null, "onset_of_direct_absorption_at_1_per_μm_eV": 1.21, "onset_above_band_gap_eV": 0.11, "onset_of_direct_absorption_at_10_per_μm_eV": 1.64, "direct_absorption_at_589_nm_per_μm": 29, "efficiency_of_an_ideal_solar_cell_0.5_μm_thick_by_direct_absorption_percent": 29.1}, "ground_state": {"method": "r²SCAN+U", "program": "dft", "energy_above_hull_meV_per_atom": 33, "magnetic_order": "ferromagnetic", "kind_of_order_is_decided_in_this_method": false}, "notes_on_the_results": {"notes": ["Every transition is moved up by 0.85 eV, which makes the least direct gap 1.19 eV, as in HSE06. The band gap in HSE06 is 1.10 eV, and without phonons nothing is absorbed between the two.", "The transition across r²SCAN+U's least direct gap, at a point near k = (0.41, 0.41, −0.17), is weak: its Kane energy 2|p|²/m is 0.04 eV, as a mean over polarisations. No transition at that point up to 3.0 eV higher has a mean Kane energy of 1 eV.", "Some polarisation reaches 1 per μm at 1.19 eV, and at 1.34 eV all of them do, a spread of 0.15 eV. The first polarisation lies at 23° from a and the last at 37° from b, 72° apart.", "Up to 8 eV, the mean ε₂, smoothed by 0.1 eV, has peaks of 7.4 at 2.1 eV, 2.7 at 3.2 eV and 2.6 at 5.6 eV.", "Light of 589 nm lies above the direct gap, so the index there is the real part of a complex one, which we haven't tested and which can change fast with the wavelength. The mean index doesn't rise from 656 nm to 486, where it is 2.98 and 1.51, so it has no Abbe number.", "Sunlight (AM1.5G) offers 44.2 mA/cm² above the band gap of 1.10 eV, of which a film 500 nm thick on a mirror, with no reflection at its front, absorbs 39.2 by direct transitions. With only the radiative loss of a perfect absorber with that gap, a film's efficiency would be 29.1%. That is as uncertain as the absorption near the edge.", "The shift exceeds the gap that it corrects, so the strength of the absorption near the edge is uncertain. Where that absorption is strong, the index is uncertain too, even at long wavelengths. In a magnet one shift for all transitions is crude, and those within an ion's own shell, which colour many such crystals, are missing. If p, d or f levels of Au form a band edge, spin–orbit coupling mixes them, which can brighten a weak or forbidden transition, though not one that parity forbids, and can shrink the spread between polarisations.", "The remaining notes are on the crystal's structure and ground state.", "Started from a learned potential's guess instead, DFT relaxes the crystal into another form, with space group P-1 and 26.36 Å³ per atom, which is 6 meV per atom lower, and which the energy above the hull doesn't count.", "The magnetic order is undecided, since the lowest states are too close to rank with confidence.", "The gap depends on the order: in r²SCAN+U and on the same k-points, another state, with opposed spins and no net moment, has a gap that is 0.18 eV wider."]}, "run_times": {"this_property": ["HSE06 single point with band energies (12 atoms, 32 k-points, bands at 10 k-points, spin-polarised): 94 s on 16 vCPUs (Intel Xeon).", "r²SCAN+U single point with independent-particle optics (12 atoms, 144 k-points, 125 bands, k·p interpolation between the k-points, spin-polarised): 2.0 min on 16 vCPUs (Intel Xeon).", "r²SCAN+U single point with independent-particle optics (12 atoms, 144 k-points, 1 k-point for the optics, 21 empty bands, spin-polarised): 1.8 min on 16 vCPUs (Intel Xeon).", "Together these used 85 vCPU-minutes."]}}